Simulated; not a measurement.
{"property": "core-level binding energies and their shifts (XPS)", "surface": "α-cristobalite SiO₂(101) with 4.9 single silanols per nm²", "species": "What this step leaves on the surface.", "step": "Hydrogen transfer between ligands, on α-cristobalite SiO₂(101) with 4.9 single silanols per nm²: first HfCp(NMe₂)₃ binds at O–H and loses NMe₂ as HNMe₂; and in this step one grafted NMe₂ takes a hydrogen from another and leaves as HNMe₂", "equation": "O–Hf(C₅H₅)(NMe₂)₂* → O–Hf(C₅H₅)(NMeCH₂)* + HNMe₂", "notation": "A star marks what is bound to the surface. The atoms before a grafted atom count the surface's hydrogens that its ligands have taken, and it may be bonded to more. Cp is cyclopentadienyl and NMe₂ is dimethylamido.", "molecules": ["HfCp(NMe₂)₃, (cyclopentadienyl)tris(dimethylamido)hafnium", "HNMe₂, dimethylamine"], "structure_from": "r²SCAN+rVV10 in our DFT code relaxed it, after a search with a learned potential. In that functional the step's energy is +1.88 eV, where a negative one is downhill. That doesn't show that the step occurs, and the product may have lower forms.", "series": ["Core levels after a step on α-cristobalite SiO₂(101) with 4.9 single silanols per nm²: first M(C₅H₅)(NMe₂)₃ binds at O–H and loses NMe₂ as HNMe₂; and in this step one grafted NMe₂ takes a hydrogen from another and leaves as HNMe₂, changing the central atom M", "Core levels after a step on α-cristobalite SiO₂(101) with 4.9 single silanols per nm²: first a precursor of Hf binds at O–H and loses NMe₂ as HNMe₂; and in this step one grafted NMe₂ takes a hydrogen from another and leaves as HNMe₂, changing the rest of the precursor"], "slab": "The slab was cut from the bulk crystal, with two sheets of tetrahedra. Its lowest layers are held at the bulk's places, and their cut bonds are capped with H. Its top was annealed with the learned potential PET-MAD-S 1.6, and r²SCAN+rVV10 then chose among several forms. Here its cell has 64 O, 32 Si, 25 H, Hf, 7 C and N in all, on 1.63 nm², which makes 0.61 of the added species per nm².", "definition": "A binding energy is the energy that takes one electron out of that atom's core shell, with the other electrons relaxed and the nuclei held, as in the main line of an X-ray photoelectron spectrum (XPS). It counts from the clean face's vacuum level, with the substrate's own lines held where they are on the clean face, as spectra are aligned in practice. A measured spectrum counts from the sample's Fermi level, and so lies several eV lower, so it's the distances between the lines here, the substrate's included, that compare with one. A shift is this line less the other, so that a positive one is a higher binding energy. Its initial-state part is the change in the depth of the shell's Kohn–Sham level without a hole, and its final-state part is the rest, which is negative where the hole is better screened. Satellites, multiplets and vibrations are left out.", "method": "Plane-wave PAW DFT in VASP 6.6.1, in r²SCAN, HSE06 and PBEsol, all on that one structure, with a cutoff of 450 eV, real-space projectors, Gaussian smearing of 0.05 eV, the Γ point, and the Coulomb kernel cut off across the vacuum. The PAW files are O, Si_GW, H, Hf_sv_GW, C and N_GW. Each energy is the difference of two self-consistent total energies, with and without the hole (ΔSCF). The hole is spherical and has no spin, and the rest of the core is frozen. The runs have no spin. The electron leaves the slab. Our own classical correction turns the thin slab, with a hole in every cell, into a thick solid with one hole. It treats the hole as a charge in a layered dielectric (after Komsa and Pasquarello, Phys. Rev. Lett. 110, 095505, 2013), whose permittivity is the slab's own answer to a field in r²SCAN. With a hole the bands' fillings are held, with few or no empty bands, so VASP's warnings of too few bands and of their order are expected. The energy is minimised until a step gains under 3 meV, or for at most 16 steps (twice, if those still gain over 30), in PBEsol from the ground state's orbitals, and then in each other functional from the last one's. That aims at the state which grows out of the ground state, though where the hole pulls an empty level down, electrons can drift into it. Charges are Bader's, from critic2, and count the hole's own. They're only a rough guide to a shift, since a hole makes its atom's basin swell, and the border between two atoms of one element moves easily. So a species' gain of Bader electrons overstates what the hole draws from the slab, most of all where its atom is bonded to the surface. A bond here is a distance within about 0.4 Å of the sum of two covalent radii.", "scale": "The calculation gives only differences, so each functional is made to match one measured line of each element, which no shift depends on: Hf 4f7/2 at 14.2 eV from the Fermi level in hafnium (as given by the X-Ray Data Booklet), with HSE06 made to match r²SCAN on HfCl4 gas instead; N 1s at 405.52 eV in NH3 gas (as given by Jana and Herbert, 2023); C 1s at 290.84 eV in CH4 gas (as given by Wang and Chong, 2025); O 1s at 539.9 eV in H2O gas (as given by Ozaki et al., 2016); Si 2p3/2 at 107.1 eV in SiH4 gas (our estimate from the 107.3 eV that Ozaki et al., 2016 give for Si 2p, which we take for the doublet's centre). ", "known_errors": "Our lab check was on OH, water and small molecules on oxides, half of them on TiO₂. r²SCAN missed 14 measured shifts between two lines of one element in one sample by 0.30 eV on average, or 11% of their mean size (HSE06 by 0.31 eV and PBEsol by 0.29 eV), and by 1.1 at most, and had the right sign in 14 of the 14 of 0.2 eV or more. It missed 4 distances between lines of unlike elements by 0.34 eV on average, or 0.16% (HSE06 by 0.26 eV and PBEsol by 0.53 eV), and by 0.5 at most. That met our own marks. It had no case like this one, with such a species on this sort of substrate, so these values' errors may be larger. A transition metal's own line in a compound is less sure: r²SCAN missed 6 measured shifts of Ti, Cr, Fe and Co between gases by 0.45 eV on average, or 18% (HSE06 by 0.30 eV). The scale of Hf is set in a metallic crystal, and carries over to other materials less well. On such scales r²SCAN's binding energies of gases were off from measurements by -0.1 to +0.1 eV for Sn, -1.2 to -0.3 eV for Ti, -1.1 to -0.3 eV for Cr, +0.3 to +0.4 eV for Fe and +0.2 to +0.9 eV for Co (at most 0.3%), and no other element was tested. A distance between such a line and another element's has that error too, and shifts between like compounds should be surer. On the molecules by which we chose the PAW files, r²SCAN's shifts differed on average from those of all-electron PySCF, whose whole core relaxes, by 0.04 eV for Hf (2%; 3 molecules; 0.25 eV in the final-state part alone), 0.04 eV for N (1%; 8 molecules; 0.02 eV in the final-state part alone), 0.05 eV for C (1%; 10 molecules; 0.03 eV in the final-state part alone), 0.03 eV for O (2%; 8 molecules; 0.05 eV in the final-state part alone) and 0.18 eV for Si (7%; 6 molecules; 0.11 eV in the final-state part alone). In tests on a few insulators and semiconductors, a line moved by 0.03 eV on average and 0.16 at most with the holes twice as far apart, at the same coverage (21 holes, in PBEsol); by 0.03 eV on average and 0.10 at most with a thicker slab (9 holes, in PBEsol); by 0.01 eV on average and 0.08 at most with a finer k-mesh (15 holes, in PBEsol); by 0.03 eV on average and 0.13 at most with a cutoff of 600 eV and exact projectors (9 holes, in r²SCAN). Between our thin slabs of one compound, the distance of the substrate's own lines from each other varies by up to about 0.4 eV (0.7 in SrTiO₃). No shift of a surface species from a free molecule was checked against measurements, and such a one also has the error of the face's vacuum level. The lines are for this coverage, and include the field of the species in the other cells. In three PBEsol tests outside metals, a quarter of the coverage moved a line by 0.14 to 0.37 eV, or 14 to 27% of the species' change to the vacuum level. A line also depends on its structure: bonds 0.02 Å shorter moved one molecule's Hf 4f by 0.22 eV.", "doubts_on_the_structure": ["Each line's atom is described by its bonds in the structure that was used."], "substrate": {"about": "Its own lines are of a hole on one atom near the clean slab's middle, which is only 4 Å under its outermost atoms, moved by their initial-state shifts to the mean of that element's atoms there.", "binding_energy_eV": {"Si 2p3/2": {"r²SCAN": 108.64, "HSE06": 108.69, "PBEsol": 108.4}, "O 1s": {"r²SCAN": 537.97, "HSE06": 537.95, "PBEsol": 537.94}}, "electronic_permittivity_in_the_slab's_middle_in_r²SCAN": 2.2, "change_of_the_vacuum_level_from_the_clean_face's_in_r²SCAN_eV": -0.16}, "lines": [{"line": "Hf 4f7/2", "atom": "Hf1", "which_is": "Hf in C7H10HfN, bonded to N and 6 C, and to 2 O of the surface", "atoms_like_it_with_itself": 1, "bond_lengths_ang": {"N": [2.06], "C": [2.18, 2.49, 2.5, 2.51, 2.53, 2.54], "surface O": [1.97, 2.35]}, "height_over_the_clean_face's_outermost_heavy_atom_ang": 1.3, "binding_energy_eV": {"r²SCAN": 21.06, "HSE06": 20.97, "PBEsol": 20.82}, "shifts": [{"from": "free HfCp(NMe2)3's Hf bonded to 3 N and 5 C", "eV": {"r²SCAN": 0.61, "HSE06": 0.58, "PBEsol": 0.65}, "initial-state_part_in_r²SCAN_eV": 0.96, "final-state_part_in_r²SCAN_eV": -0.35}], "in_r²SCAN": {"bader_charge_without_and_with_the_hole_e": [2.26, 2.24], "species'_gain_of_bader_electrons_with_the_hole": 0.26, "correction_for_the_hole's_images_already_included_eV": 2.23}}, {"line": "N 1s", "atom": "N2", "which_is": "N in C7H10HfN, bonded to 2 C and Hf", "atoms_like_it_with_itself": 1, "bond_lengths_ang": {"C": [1.45, 1.45], "Hf": [2.06]}, "hydrogen_bonds": ["accepted from O, 1.58 Å from the H"], "height_over_the_clean_face's_outermost_heavy_atom_ang": 1.4, "binding_energy_eV": {"r²SCAN": 402.75, "HSE06": 402.78, "PBEsol": 402.95}, "shifts": [{"from": "free HfCp(NMe2)3's N bonded to 2 C and Hf (the mean of 3 such atoms, at 402.88 eV in r²SCAN, which lie from 402.71 to 402.98)", "eV": {"r²SCAN": -0.13, "HSE06": -0.09, "PBEsol": -0.13}, "initial-state_part_in_r²SCAN_eV": 0.43, "final-state_part_in_r²SCAN_eV": -0.56}], "in_r²SCAN": {"bader_charge_without_and_with_the_hole_e": [-1.31, -1.2], "species'_gain_of_bader_electrons_with_the_hole": 0.18, "correction_for_the_hole's_images_already_included_eV": 2.22}}, {"line": "C 1s", "atom": "C3", "which_is": "C in C7H10HfN, bonded to 3 H and N", "atoms_like_it_with_itself": 1, "bond_lengths_ang": {"H": [1.09, 1.1, 1.1], "N": [1.45]}, "height_over_the_clean_face's_outermost_heavy_atom_ang": 1.6, "binding_energy_eV": {"r²SCAN": 290.41, "HSE06": 290.43, "PBEsol": 290.38}, "shifts": [{"from": "free HfCp(NMe2)3's C bonded to 3 H and N", "eV": {"r²SCAN": -0.34, "HSE06": -0.33, "PBEsol": -0.35}, "initial-state_part_in_r²SCAN_eV": 0.2, "final-state_part_in_r²SCAN_eV": -0.54}], "in_r²SCAN": {"bader_charge_without_and_with_the_hole_e": [0.39, -0.73], "species'_gain_of_bader_electrons_with_the_hole": 0.1, "correction_for_the_hole's_images_already_included_eV": 2.23}}, {"line": "C 1s", "atom": "C4", "which_is": "C in C7H10HfN, bonded to H, 2 C and Hf", "atoms_like_it_with_itself": 5, "bond_lengths_ang": {"H": [1.08], "C": [1.41, 1.42], "Hf": [2.51]}, "height_over_the_clean_face's_outermost_heavy_atom_ang": 3.3, "binding_energy_eV": {"r²SCAN": 289.86, "HSE06": 289.97, "PBEsol": 289.91}, "shifts": [{"from": "free HfCp(NMe2)3's C bonded to H, 2 C and Hf", "eV": {"r²SCAN": -0.07, "HSE06": -0.06, "PBEsol": -0.07}, "initial-state_part_in_r²SCAN_eV": 0.42, "final-state_part_in_r²SCAN_eV": -0.49}], "in_r²SCAN": {"bader_charge_without_and_with_the_hole_e": [-0.12, -1.27], "species'_gain_of_bader_electrons_with_the_hole": 0.12, "range_of_the_like_atoms'_initial-state_shifts_from_this_one_eV": [-0.02, 0.18], "correction_for_the_hole's_images_already_included_eV": 2.31}}, {"line": "C 1s", "atom": "C5", "which_is": "C in C7H10HfN, bonded to 2 H, N and Hf", "atoms_like_it_with_itself": 1, "bond_lengths_ang": {"H": [1.09, 1.1], "N": [1.45], "Hf": [2.18]}, "height_over_the_clean_face's_outermost_heavy_atom_ang": 2.4, "binding_energy_eV": {"r²SCAN": 288.79, "HSE06": 288.83, "PBEsol": 288.9}, "shifts": [{"from": "free HfCp(NMe2)3's C bonded to 3 H and N", "eV": {"r²SCAN": -1.97, "HSE06": -1.93, "PBEsol": -1.83}, "initial-state_part_in_r²SCAN_eV": -0.71, "final-state_part_in_r²SCAN_eV": -1.26}], "in_r²SCAN": {"bader_charge_without_and_with_the_hole_e": [0.0, -0.85], "species'_gain_of_bader_electrons_with_the_hole": 0.13, "correction_for_the_hole's_images_already_included_eV": 2.26}}, {"line": "O 1s", "atom": "O6", "which_is": "surface O bonded to H and Si, and to Hf of the species", "atoms_like_it_with_itself": 1, "bond_lengths_ang": {"H": [0.97], "Si": [1.68], "species Hf": [2.35]}, "height_over_the_clean_face's_outermost_heavy_atom_ang": 0.0, "binding_energy_eV": {"r²SCAN": 539.44, "HSE06": 539.44, "PBEsol": 539.33}, "shifts": [{"from": "the substrate's own line", "eV": {"r²SCAN": 1.47, "HSE06": 1.49, "PBEsol": 1.39}, "initial-state_part_in_r²SCAN_eV": 1.4, "final-state_part_in_r²SCAN_eV": 0.07}], "in_r²SCAN": {"bader_charge_without_and_with_the_hole_e": [-1.47, null], "correction_for_the_hole's_images_already_included_eV": 2.1}}, {"line": "O 1s", "atom": "O7", "which_is": "surface O bonded to Si, and to Hf of the species", "atoms_like_it_with_itself": 1, "bond_lengths_ang": {"Si": [1.6], "species Hf": [1.97]}, "height_over_the_clean_face's_outermost_heavy_atom_ang": -0.3, "binding_energy_eV": {"r²SCAN": 536.49, "HSE06": 536.45, "PBEsol": 536.55}, "shifts": [{"from": "the substrate's own line", "eV": {"r²SCAN": -1.48, "HSE06": -1.5, "PBEsol": -1.39}, "initial-state_part_in_r²SCAN_eV": -0.83, "final-state_part_in_r²SCAN_eV": -0.65}], "in_r²SCAN": {"bader_charge_without_and_with_the_hole_e": [-1.47, -0.83], "correction_for_the_hole's_images_already_included_eV": 2.1}}], "agreement_of_the_functionals": {"shifts_whose_sign_they_agree_on": 5, "shifts_whose_sign_they_disagree_on": 0, "other_shifts_within_0.1_eV_of_zero_in_one_or_more": 2, "their_mean_span": "0.07 eV, or 8% of the shifts' mean size"}, "clean_face's_top_atoms'_binding_energies_in_r²SCAN_eV": ["O bonded to H and Si, 0.3 Å deep: 538.52", "O bonded to 2 Si, 1.3 Å deep: 538.13", "O bonded to 2 Si, 1.9 Å deep: 538.04", "O bonded to 2 Si, 2.9 Å deep: 537.98"], "structure": {"about": "In Å, with z along the outward normal. The atoms with lines are numbered, and the rest of the species and the slab's nearest atoms follow.", "cell_ang": [[12.857, 0.0, 0.0], [-2.052, 12.692, 0.0], [0.0, 0.0, 23.0]], "atoms": ["Hf1 0.00 0.00 0.00", "N2 0.20 2.05 0.12", "C3 1.16 3.11 0.34", "C4 0.99 -1.00 2.08", "C5 -0.75 1.68 1.16", "O6 1.98 0.06 -1.26", "O7 -1.23 -0.29 -1.51", "C 0.35 -2.47 0.44", "C 1.46 -1.81 1.02", "C -0.42 -1.16 2.16", "C -0.81 -2.07 1.15", "H 0.39 -3.16 -0.39", "H 2.49 -1.92 0.73", "H 1.59 -0.36 2.71", "H -1.08 -0.68 2.87", "H -1.82 -2.39 0.93", "H 1.66 3.00 1.31", "H 1.92 3.11 -0.44", "H 0.67 4.10 0.33", "H -1.75 2.13 1.05", "H -0.38 1.80 2.18", "H 2.38 -0.82 -1.19", "H -0.89 2.73 -0.80", "Si -1.48 -0.84 -2.99", "Si 2.33 0.83 -2.71", "O 2.61 -3.30 -1.61", "O -1.66 3.26 -1.25", "O 1.02 1.68 -3.03", "O -0.62 -2.20 -3.22", "O -0.99 0.27 -4.08", "O 2.57 -0.33 -3.80", "O -3.01 -1.28 -3.30", "O 3.62 1.79 -2.56", "H 3.53 -3.36 -1.32", "O 0.75 -4.37 -3.22", "O -0.12 5.03 -2.57", "H -3.92 2.91 -1.24", "Si -0.73 -3.77 -3.53", "Si 2.30 -3.99 -3.06", "O -1.79 -4.54 -2.58", "Si -0.18 1.66 -4.14", "O 2.42 5.14 -3.24"]}, "run_times": ["the ground state of a slab in VASP, in PBEsol and then r²SCAN and then HSE06, with its answer to a field (130 atoms): 1,555 s on 16 vCPUs (AMD EPYC).", "a core hole of a slab in VASP, in PBEsol and then r²SCAN and then HSE06, 7 runs (130 atoms): 827 to 1,432 s each on 16 vCPUs (AMD EPYC)."]}